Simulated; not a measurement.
{"formula": "PuZnPN", "space_group": "R-3m", "property": "relaxed structure and formation energy", "method": {"name": "r²SCAN", "program": "dft", "known_error": "On compounds of Pa to Cm in our tests, with or without rVV10, it missed over 50 measured formation enthalpies by 0.07 to 0.08 eV per atom and 147 volumes by 2.2% on average."}, "notes": ["A learned potential took the relaxation's first steps, and DFT finished it. No distortion of lower symmetry was looked for, except any that an order of spins or orbitals brings, so the crystal may be unstable against one.", "The values with spin–orbit coupling rest on a further run, with no atom moved and the spins started along c. All the others leave it out. With Pa to Cm we haven't tested the coupling's effect on the formation energy against measurement, and it can differ much between functionals and between programs.", "The hull is built from a list of measured and predicted phases of these elements, in the same method. Most of those were relaxed by a learned potential and then loosely by DFT, which in a few left the potential's cell as it was.", "In our tests the cohesive energies of Th to Cm missed by up to 1 eV per atom.", "The density takes Pu's mass number as 244.", "The states at the Fermi level are averaged over about 0.1 eV.", "Our list of phases has no other structure of this formula, so none was compared.", "A partly filled 5f shell has several states in r²SCAN, and a calculation can end in one that is up to 0.1 eV per atom above the lowest, with another gap and another ranking of the magnetic orders. In our tests, r²SCAN's volumes for metals with moments on plutonium ran from 6% too small to 10% too large.", "The moments on plutonium are the spins alone, without the orbital moment, which opposes the spin and is usually as large or larger. The real moments on plutonium, and their order, may be quite different, and in many such metals they vanish.", "Plutonium has no stable isotope, so this crystal is radioactive.", "DFT can miss strong correlation in the 5f bands of plutonium, so the real states at the Fermi level may be quite different.", "r²SCAN can give a metal moments that are too large, or that the real one lacks, and can choose the wrong order."], "structure": {"cell": {"a": 3.879, "c": 30.43}, "sites": [["Pu", "6c", 0, 0, 0.1209], ["Zn", "6c", 0, 0, 0.3038], ["P", "6c", 0, 0, 0.3871], ["N", "6c", 0, 0, 0.1952]], "relaxed_in": "r²SCAN", "before_relaxation": {"source": "a calculated one from the Alexandria database", "space_group": "R-3m", "cell": {"a": 3.885, "c": 30.03}, "sites": [["Pu", "6c", 0, 0, 0.121], ["Zn", "6c", 0, 0, 0.3035], ["P", "6c", 0, 0, 0.389], ["N", "6c", 0, 0, 0.1941]]}}, "values": {"formation_energy_eV_per_atom": -1.024, "energy_above_hull_meV_per_atom": 0, "cohesive_energy_eV_per_atom": 4.25, "band_gap_eV": 0.0, "states_at_fermi_level_per_eV_per_atom": 0.58, "unenhanced_sommerfeld_coefficient_mJ_per_K2_per_mol_of_atoms": 1.36, "density_g_per_cm3": 8.91, "volume_Å3_per_atom": 16.52, "magnetic_order": "ferromagnetic", "kind_of_order_is_decided_in_this_method": true, "net_moment_μB_per_formula_unit": 4.0, "formation_energy_with_spin_orbit_eV_per_atom": -1.055, "band_gap_with_spin_orbit_eV": 0.0, "states_at_fermi_level_with_spin_orbit_per_eV_per_atom": 0.52, "dimensions_of_bonding": 3, "is_polar": false, "nearest_neighbours_Å": {"Pu–N": 2.26, "Zn–P": 2.36}, "neighbours": {"Pu": "4 N (1 at 2.26 and 3 at 2.30 Å), 3 P at 3.03 Å, 3 Zn at 3.57 Å and 3 Pu at 3.57 Å", "Zn": "4 P (3 at 2.36 and 1 at 2.53 Å) and 3 Zn at 2.87 Å [ZnP₄ tetrahedron]", "P": "4 Zn (3 at 2.36 and 1 at 2.53 Å) and 3 Pu at 3.03 Å", "N": "4 Pu (1 at 2.26 and 3 at 2.30 Å)"}, "lowest_mixture_of_other_formulas": [{"formula": "Pu3PN5", "space_group": "I4/mcm", "share_of_atoms": 0.45, "formation_energy_eV_per_atom": -1.389, "structure_is_from": "Alexandria"}, {"formula": "PuZn3P3", "space_group": "P6_3/mmc", "share_of_atoms": 0.378, "formation_energy_eV_per_atom": -0.675, "structure_is_by_analogy": true}, {"formula": "PuZn11", "space_group": "I4_1/amd", "share_of_atoms": 0.096, "formation_energy_eV_per_atom": -0.202, "structure_is_by_analogy": true}, {"formula": "PuP", "space_group": "Fm-3m", "share_of_atoms": 0.076, "formation_energy_eV_per_atom": -1.485, "structure_is_from": "the Materials Project"}], "energy_above_that_mixture_meV_per_atom": -12}, "notes_on_the_results": {"notes": ["Through its 3 P and 4 N, Pu shares edges with 9 Pu and 3 Zn, and corners with 6 Zn. Through its 4 P, Zn shares edges with 3 Pu and 3 Zn, and corners with 6 Pu and 6 Zn (Zn–P–Zn 111°).", "The formation energy is relative to distorted δ-Pu (not its usual form, antiferromagnetic in r²SCAN, unlike the real metal), hcp Zn, black P (measured enthalpies usually start from red P or else from white P, which lies higher) and N₂ molecules.", "The relaxed crystal is itself among the listed phases, one from Alexandria."]}, "run_times": {"relaxation_and_ground_state": ["The learned potential PET-OMat, first guess at the structure, which DFT may not use (8 atoms): 10 s on 4 vCPUs (AMD EPYC).", "r²SCAN single point, 5 runs (8 atoms, spin-polarised): from 19 s (100 k-points) to 85 s (338 k-points, light settings) on 4 vCPUs, summing to 3.9 min.", "r²SCAN single point, 9 runs (spin-polarised): from 23 s (16 atoms, 169 k-points, light settings) to 3.8 min (32 atoms, 108 k-points, light settings) on 16 vCPUs, summing to 8.3 min.", "r²SCAN relaxation, 3 runs (spin-polarised): from 64 s (16 atoms, 196 k-points, 7 steps) to 13 min (16 atoms, 160 k-points, 10 steps) on 16 vCPUs (AMD EPYC), summing to 16 min.", "r²SCAN relaxation, with its SCF unconverged (16 atoms, 160 k-points, spin-polarised): 92 s on 16 vCPUs (AMD EPYC).", "r²SCAN single point with band energies, 2 runs (8 atoms, 784 k-points, spin-polarised): 28 s (bands at 13 k-points) and 38 s (bands at 208 k-points) on 16 vCPUs.", "r²SCAN single point with density of states (8 atoms, 169 k-points, 1,352-point k-mesh for the density of states, spin-polarised): 18 s on 16 vCPUs (AMD EPYC).", "r²SCAN+SOC single point with density of states (8 atoms, 169 k-points, 1,352-point k-mesh for the density of states): 63 s on 16 vCPUs (AMD EPYC).", "Together these used 7.7 vCPU-hours."]}}